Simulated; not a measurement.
{"formula": "Cs2RhAgH6", "space_group": "P-3m1", "property": "Bader charges", "method": {"name": "r²SCAN, with Bader's analysis of the density", "program": "our DFT code", "known_error": "In our tests on over 100 crystals, our DFT code's and VASP's mean charges of an element differed by 0.01 e in the median, and by about 0.3 e at most, in perchlorates, where our DFT code's match a calculation with all the electrons."}, "notes": ["A Bader charge is not an oxidation state: in a salt it's usually smaller, and in an alloy it also counts how the atoms share the space.", "Our own script averages the atoms' charges, and gives any maximum of the density on a bond between two like atoms of a non-metal or metalloid to those atoms.", "The remaining notes are on the crystal's structure and ground state.", "The gap in r²SCAN is typically 20 to 30% too narrow, by our tests."], "values": {"mean_charges_e": {"Cs": 0.81, "Rh": 0.16, "Ag": 0.23, "H": -0.33}, "mean_basin_volumes_Å3": {"Cs": 40.0, "Rh": 16.9, "Ag": 23.3, "H": 10.0}}, "structure": {"cell": {"a": 6.267, "c": 5.307}, "sites": [["Cs", "2d", "1/3", "2/3", 0.2577], ["Rh", "1a", 0, 0, 0], ["Ag", "1b", 0, 0, 0.5], ["H", "6i", 0.1272, 0.8728, 0.8217]], "relaxed_in": "r²SCAN", "starting_structure": "a calculated one from the Alexandria database"}, "ground_state": {"method": "r²SCAN", "program": "our DFT code", "energy_above_hull_meV_per_atom": 0, "magnetic_order": "none"}, "run_times": {"this_property": ["Our DFT code, r²SCAN single point with Bader charges (10 atoms, 243 k-points): 13 s on 4 vCPUs (Intel Xeon)."]}}